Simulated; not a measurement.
{"formula": "TlDyS2", "space_group": "R-3m", "property": "refractive index and optical absorption", "method": {"name": "r²SCAN+rVV10 by independent particles, moved to HSE06's gap, without excitons, local fields, phonons or spin–orbit coupling", "program": "our DFT code"}, "notes": ["If p, d or f levels of Tl form a band edge, spin–orbit coupling mixes them, which can shrink the spread between polarisations. The 4f electrons of Dy are held in the core, so every transition from or to them is missing, and the real crystal can absorb light below these onsets.", "The onsets share the error of HSE06's gap. In our tests on six semiconductors with 4f electrons in the core, HSE06's gap was narrower than the measured one, mostly an edge of absorption, by 0.35 eV on average and by up to 0.6.", "Coordinates of k are in the reciprocal axes of the conventional cell.", "The remaining notes are on the crystal's structure and ground state.", "Dy is calculated as trivalent, with its 4f electrons held in the core, so their moment and levels are left out. Its PAW file is pslibrary's, regenerated with an added f projector that was set by agreement with VASP.", "The gap in r²SCAN+rVV10 is typically 20 to 30% too narrow, by our tests.", "With spin–orbit coupling a gap in r²SCAN+rVV10 is usually too narrow, so it needn't be nearer the real one than the gap without.", "The ground state's values with spin–orbit coupling are our DFT code's without it, plus the changes that VASP finds in r²SCAN, since our DFT code can't add it with our PAW files that hold 4f electrons in the core."], "caution": "Some of these results are doubtful; see the notes after them.", "structure": {"cell": {"a": 3.984, "c": 22.374}, "sites": [["Tl", "3a", 0, 0, 0], ["Dy", "3b", 0, 0, 0.5], ["S", "6c", 0, 0, 0.2333]], "relaxed_in": "r²SCAN+rVV10", "starting_structure": "a calculated one from the Materials Project"}, "values": {"refractive_index_at_long_wavelengths": 2.59, "electronic_permittivity": 6.7, "refractive_index_at_589_nm": 2.77, "refractive_index_at_589_nm_by_polarisation": {"across c": 2.73, "along c": 2.83}, "birefringence_at_long_wavelengths": 0.079, "birefringence_at_589_nm": 0.099, "abbe_number": null, "onset_of_direct_absorption_at_1_per_μm_eV": 3.23, "onset_above_band_gap_eV": 1.18, "onset_of_direct_absorption_at_10_per_μm_eV": 3.7, "direct_absorption_at_589_nm_per_μm": 0, "efficiency_of_an_ideal_solar_cell_0.5_μm_thick_by_direct_absorption_percent": 1.5}, "ground_state": {"method": "r²SCAN+rVV10", "program": "our DFT code", "energy_above_hull_meV_per_atom": 0, "magnetic_order_without_4f_moments": "none"}, "notes_on_the_results": {"notes": ["Every transition is moved up by 0.40 eV, which makes the least direct gap 3.20 eV, as in HSE06. The band gap in HSE06 is 2.05 eV, and without phonons nothing is absorbed between the two.", "The transition across r²SCAN+rVV10's least direct gap, at the zone-boundary point k = (0.5, 0, 0.5), is allowed: its Kane energy 2|p|²/m is 1.15 eV, as a mean over polarisations (0.57 across c and 2.3 along c).", "Some polarisation reaches 1 per μm at 3.21 eV, and at 3.30 eV all of them do, a spread of 0.09 eV. By axis, it is first reached at 3.30 eV across c and 3.21 eV along c.", "Up to 10 eV, the mean ε₂, smoothed, has peaks of 16 at 4.6 eV and 3.2 at 9.4 eV.", "The mean index rises by 0.1519 from 656 to 486 nm, for an Abbe number of 11.6, which doesn't count, since with phonons the crystal would absorb some of that light across its indirect gap.", "Sunlight (AM1.5G) offers 13.5 mA/cm² above the band gap of 2.05 eV, of which a film 500 nm thick on a mirror, with no reflection at its front, absorbs 1.0 by direct transitions. With only the radiative loss of a perfect absorber with that gap, a film's efficiency would be 1.5%. With so indirect a gap a real film also absorbs with a phonon's help, as silicon does, and could be far more efficient.", "Spin–orbit coupling, which is left out, narrows the least direct gap by an estimated 0.07 eV, and may move the onsets by as much.", "The remaining notes are on the crystal's structure and ground state.", "The ground state's band edges weren't searched for again with spin–orbit coupling, so its gap with that may be too wide."], "on_the_method": {"known_error": "We have no test with 4f electrons held in the core, and in our tests on 54 other crystals with direct gaps over 1.2 eV, it missed the refractive index measured below the gap by 3% on average."}}, "run_times": {"this_property": ["Our DFT code, HSE06 single point with band energies, 2 runs (4 atoms, 100 k-points): 20 s (bands at 2 k-points) and 25 s (bands at 1 k-point) on 16 vCPUs (AMD EPYC).", "Our DFT code, r²SCAN+rVV10 single point with independent-particle optics, 2 runs (4 atoms, 196 k-points): 6 s (1 k-point for the optics, 14 empty bands) and 30 s (25 empty bands) on 4 vCPUs (AMD EPYC).", "Together these used 14 vCPU-minutes."]}}